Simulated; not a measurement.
{"formula": "Na2HoWO4(PO4)", "space_group": "Ibca", "property": "refractive index and optical absorption", "method": {"name": "r²SCAN by independent particles, moved to HSE06's gap, without excitons, local fields, phonons or spin–orbit coupling", "program": "our DFT code", "known_error": "We have no test with 4f electrons held in the core, and in our tests on 54 other crystals with direct gaps over 1.2 eV, it missed the refractive index measured below the gap by 3% on average."}, "notes": ["If p, d or f levels of W form a band edge, spin–orbit coupling mixes them, which can brighten a weak or forbidden transition, though not one that parity forbids, and can shrink the spread between polarisations. The 4f electrons of Ho are held in the core, so every transition from or to them is missing, and the real crystal can absorb light below these onsets.", "The onsets share the error of HSE06's gap. In our tests on 35 oxides of early transition metals to which it gave over 4 eV, HSE06's gap was always wider than the measured one, mostly an edge of absorption, by 1.0 eV on average.", "Coordinates of k are in the reciprocal axes of the conventional cell.", "The remaining notes are on the crystal's structure and ground state.", "Ho is calculated as trivalent, with its 4f electrons held in the core, so their moment and levels are left out. Its PAW file is pslibrary's, regenerated with an added f projector that was set by agreement with VASP.", "The gap in r²SCAN is usually too narrow, but the 4f levels that are left out, above all Pr's and Tb's, can really lie inside a wide gap, and make the real one narrower still.", "The ground state's values with spin–orbit coupling are our DFT code's without it, plus the changes that VASP finds in r²SCAN, since our DFT code can't add it with our PAW files that hold 4f electrons in the core."], "structure": {"cell": {"a": 6.85, "b": 12.046, "c": 17.971}, "sites": [["Na", "16f", 0.0064, 0.053, 0.1543], ["Ho", "8d", 0.25, 0.3211, 0], ["W", "8e", 0, 0.25, 0.3223], ["P", "8d", 0.25, 0.0682, 0], ["O", "16f", 0.0397, 0.1293, 0.7684], ["O", "16f", 0.0743, 0.1479, 0.0068], ["O", "16f", 0.2114, 0.227, 0.379], ["O", "16f", 0.2399, 0.0079, 0.5684]], "relaxed_in": "r²SCAN", "starting_structure": "a calculated one from the Materials Project"}, "values": {"refractive_index_at_long_wavelengths": 1.7, "electronic_permittivity": 2.91, "refractive_index_at_589_nm": 1.73, "refractive_index_at_589_nm_by_polarisation": {"along a": 1.71, "along b": 1.75, "along c": 1.72}, "birefringence_at_long_wavelengths": 0.04, "birefringence_at_589_nm": 0.042, "abbe_number": 48, "onset_of_direct_absorption_at_1_per_μm_eV": 6.51, "onset_above_band_gap_eV": 0.04, "onset_of_direct_absorption_at_10_per_μm_eV": 6.76, "direct_absorption_at_589_nm_per_μm": 0, "efficiency_of_an_ideal_solar_cell_0.5_μm_thick_by_direct_absorption_percent": 0.0}, "ground_state": {"method": "r²SCAN", "program": "our DFT code", "energy_above_hull_meV_per_atom": 24, "magnetic_order_without_4f_moments": "none"}, "notes_on_the_results": {"notes": ["Every transition is moved up by 1.09 eV, which makes the least direct gap 6.48 eV, as in HSE06. That is also its band gap, to within 0.02 eV.", "The transition across r²SCAN's least direct gap, at the zone-boundary point k = (0, 0, 1), is weak: its Kane energy 2|p|²/m is 0.19 eV, as a mean over polarisations (0.56 along a, 0.00 along b and 0.00 along c). That is summed over the 2 transitions within about 0.03 eV of the lowest. The first transition at that point whose mean Kane energy is 1 eV or more lies 0.38 eV higher.", "Some polarisation reaches 1 per μm at 6.48 eV, and at 6.60 eV all of them do, a spread of 0.12 eV. By axis, it is first reached at 6.48 eV along a, 6.60 eV along b and 6.52 eV along c.", "Up to 13 eV, the mean ε₂, smoothed by 0.1 eV, has peaks of 3.9 at 7.2 eV, 2.5 at 8.8 eV, 4.2 at 10.1 eV and 4.5 at 10.8 eV."]}, "run_times": {"this_property": ["Our DFT code, HSE06 single point with band energies (52 atoms, 16 k-points, bands at 4 k-points): 5.9 min on 32 vCPUs (AMD EPYC).", "Our DFT code, r²SCAN single point with independent-particle optics (52 atoms, 24 k-points, 12-point k-mesh for the optics, 389 bands, k·p interpolation between the k-points): 96 s on 16 vCPUs (AMD EPYC).", "Our DFT code, r²SCAN single point with independent-particle optics (52 atoms, 24 k-points, 1 k-point for the optics, 138 empty bands): 36 s on 16 vCPUs (AMD EPYC).", "Together these used 3.7 vCPU-hours."]}}